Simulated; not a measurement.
{"formula": "K2Mn(SO4)F3", "space_group": "Pbcn", "property": "Bader charges", "method": {"name": "r²SCAN+U (U = 1.7 eV on Mn), with Bader's analysis of the density", "program": "our DFT code", "known_error": "In our tests on over 100 crystals, our DFT code's and VASP's mean charges of an element differed by 0.01 e in the median, and by about 0.3 e at most, in perchlorates, where our DFT code's match a calculation with all the electrons."}, "notes": ["Sites are numbered by element in the order of the structure's list, and are given only where an element's atoms differ by 0.05 e or more.", "A Bader charge is not an oxidation state: in a salt it's usually smaller, and in an alloy it also counts how the atoms share the space.", "Our own script averages the atoms' charges, and gives any maximum of the density on a bond between two like atoms of a non-metal or metalloid to those atoms.", "The remaining notes are on the crystal's structure and ground state.", "In our tests on oxides, the gap in r²SCAN with a U missed measured ones by 0.5 eV on average, and was about as often too wide as too narrow.", "r²SCAN+U can choose the wrong magnetic order, or give one to a crystal that really has none."], "values": {"mean_charges_e": {"K": 0.91, "Mn": 2.01, "S": 4.07, "O": -1.41, "F": -0.75}, "charges_of_unlike_sites_e": {"F1": -0.8, "F2": -0.72}, "mean_basin_volumes_Å3": {"K": 20.3, "Mn": 7.6, "S": 3.5, "O": 16.7, "F": 15.4}}, "structure": {"cell": {"a": 10.744, "b": 8.431, "c": 7.282}, "sites": [["K", "8d", 0.1905, 0.3261, 0.1924], ["Mn", "4a", 0, 0, 0], ["S", "4c", 0, 0.6898, 0.25], ["O", "8d", 0.0617, 0.2046, 0.6095], ["O", "8d", 0.0976, 0.4044, 0.8363], ["F", "4c", 0, 0.1159, 0.25], ["F", "8d", 0.1625, 0.058, 0.9734]], "relaxed_in": "r²SCAN+U (U = 1.7 eV on Mn)", "starting_structure": "a measured one from the Crystallography Open Database"}, "ground_state": {"method": "r²SCAN+U", "program": "our DFT code", "energy_above_hull_meV_per_atom": 0, "magnetic_order": "antiferromagnetic"}, "run_times": {"this_property": ["Our DFT code, r²SCAN+U single point with Bader charges (44 atoms, 72 k-points, spin-polarised): 2.2 min on 16 vCPUs (AMD EPYC)."]}}